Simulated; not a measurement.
{"formula": "NbCo4In", "space_group": "F-43m", "property": "electric field gradients and quadrupole couplings", "method": {"name": "r²SCAN", "program": "dft", "known_error": "In our tests on 74 crystals, none a known magnet or with a U, 83 quadrupole couplings lay typically 10% from the measured ones, but small ones can be far off, and in four salts with nearly degenerate d orbitals Fe's Mössbauer splittings were mostly 1.6 to 3 times too large."}, "notes": ["The gradients are for atoms at rest. Vzz is the tensor's principal value of largest size. A coupling is the size of eQVzz/h, for the isotope's tabulated quadrupole moment Q (Stone, IAEA, INDC(NDS)-0833, 2021).", "Spin–orbit coupling is left out, which can move the gradients at and beside In. In our tests it moved some heavy elements' by next to nothing, and Bi's in Bi₂Se₃ by over half.", "The gradients are those of the magnetic state, whose order, uneven filling of the orbitals or slight distortion can give a site a gradient or an asymmetry that the structure's symmetry forbids. Where it makes a site's atoms differ, the largest is given. An NQR line leaves out the hyperfine field of that order, which would split it.", "The remaining notes are on the crystal's structure and ground state.", "r²SCAN puts the magnetic metals Cr, Fe and Co too low in energy beside many of their compounds, so one that has been made can seem unstable, most of all where that element is among its competing phases.", "r²SCAN can give a metal moments that are too large, or that the real one lacks, and can choose the wrong order."], "values": {"sites": {"Nb": {"Vzz_1e21_V_per_m2": 0.0}, "Co": {"Vzz_1e21_V_per_m2": -4.85, "asymmetry": 0.0, "Vzz_axis": "along ⟨111⟩", "isotope": "59Co", "quadrupole_coupling_size_MHz": 49.3, "highest_NQR_line_MHz": 10.6}, "In": {"Vzz_1e21_V_per_m2": 0.0}}}, "structure": {"cell": {"a": 6.834}, "sites": [["Nb", "4a", 0, 0, 0], ["Co", "16e", 0.6259, 0.6259, 0.6259], ["In", "4c", 0.25, 0.25, 0.25]], "relaxed_in": "r²SCAN", "starting_structure": "a calculated one from the Alexandria database"}, "ground_state": {"method": "r²SCAN", "program": "dft", "energy_above_hull_meV_per_atom": 79, "magnetic_order": "ferromagnetic"}, "notes_on_the_results": {"notes": ["Among the atoms of Co, Vzz lies along 4 different directions.", "By Löwdin's projections, Co's d orbitals hold 7.77 electrons, and dxy + dx²−y² − (dxz + dyz)/2 − dz² is +0.03, with z along the axis of Vzz. These counts move charge from anions to cations, so they compare only between sites with like neighbours, and to about 0.03 electron. A positive imbalance makes Vzz more positive, but uneven p orbitals, which aren't counted, often outweigh it.", "The remaining notes are on the crystal's structure and ground state.", "The search of magnetic orders also led to another form, with space group R3m and 13.32 Å³ per atom, which is 3 meV per atom lower."]}, "run_times": {"this_property": ["r²SCAN single point with electric field gradients (6 atoms, 17×17×17 k-mesh, spin-polarised): 30 s on 16 vCPUs (AMD EPYC).", "r²SCAN single point with electric field gradients (6 atoms, 13×13×13 k-mesh, spin-polarised): 58 s on 4 vCPUs (AMD EPYC).", "r²SCAN single point (6 atoms, 10×10×10 k-mesh, spin-polarised): 41 s on 4 vCPUs (AMD EPYC).", "Together these used 15 vCPU-minutes."]}}